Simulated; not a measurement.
{"formula": "Tb4Bi3", "space_group": "I-43d", "property": "Bader charges", "method": {"name": "r²SCAN+rVV10, with Bader's analysis of the density", "program": "our DFT code", "known_error": "In our tests on ten compounds of lanthanides with 4f in the core, our DFT code's charge on the lanthanide was 0.03 to 0.08 e higher than VASP's, and no other element's differed by more."}, "notes": ["A Bader charge is not an oxidation state: in a salt it's usually smaller, and in an alloy it also counts how the atoms share the space.", "Our own script averages the atoms' charges, and gives any maximum of the density on a bond between two like atoms of a non-metal or metalloid to those atoms.", "Electrons between the atoms, as in an electride, count as an atom's unless the density has a maximum there.", "The values leave out spin–orbit coupling.", "The remaining notes are on the crystal's structure and ground state.", "Tb is calculated as trivalent, with its 4f electrons held in the core, so their moment and levels are left out. Its PAW file is pslibrary's, regenerated with an added f projector that was set by agreement with VASP.", "The ground state's values with spin–orbit coupling are our DFT code's without it, plus the changes that VASP finds in r²SCAN, since our DFT code can't add it with our PAW files that hold 4f electrons in the core."], "caution": "The crystal's structure or ground state is in some doubt; see the notes after the results.", "structure": {"cell": {"a": 9.352}, "sites": [["Tb", "16c", 0.0731, 0.0731, 0.0731], ["Bi", "12a", 0.375, 0, 0.25]], "relaxed_in": "r²SCAN+rVV10", "starting_structure": "a calculated one from the Materials Project"}, "values": {"mean_charges_e": {"Tb": 1.32, "Bi": -1.76}, "mean_basin_volumes_Å3": {"Tb": 20.7, "Bi": 40.6}}, "ground_state": {"method": "r²SCAN+rVV10", "program": "our DFT code", "energy_above_hull_meV_per_atom": 43, "magnetic_order_without_4f_moments": "ferromagnetic"}, "notes_on_the_results": {"notes": ["The remaining notes are on the crystal's structure and ground state.", "DFT often gives a metal weak moments, outside its 4f shells, that the real one lacks, so this one's may not be real."]}, "run_times": {"this_property": ["Our DFT code, r²SCAN+rVV10 single point with Bader charges (14 atoms, 6×6×6 k-mesh, spin-polarised): 64 s on 16 vCPUs (AMD EPYC)."]}}